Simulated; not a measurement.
{"formula": "BiAlO3", "space_group": "P4mm", "property": "band gap under pressure", "method": {"name": "r²SCAN, from cells of slightly less and more volume with the shape and atoms relaxed, at 0 K", "program": "dft", "known_error": "In our tests of r²SCAN on nine mostly stiff crystals without moments, the gap's dE/d ln V was on average 1.0 eV from the measured one and its dE/dP 7 meV per GPa, though a soft crystal's error per GPa can be many times that."}, "notes": ["The slopes leave out spin–orbit coupling, which can change them.", "The remaining notes are on the crystal's structure and ground state.", "With spin–orbit coupling a gap in r²SCAN is usually too narrow, so it needn't be nearer the real one than the gap without."], "caution": "Some of these results are doubtful; see the notes after them.", "structure": {"cell": {"a": 3.624, "c": 4.497}, "sites": [["Bi", "1a", 0, 0, 0], ["Al", "1b", 0.5, 0.5, 0.4384], ["O", "1b", 0.5, 0.5, 0.8315], ["O", "2c", 0.5, 0, 0.3231]], "relaxed_in": "r²SCAN", "starting_structure": "a calculated one from the Open Quantum Materials Database"}, "values": {"gap_slope_with_pressure_meV_per_GPa": 5.1, "gap_slope_with_log_volume_eV": -0.5, "least_direct_gap_slope_with_log_volume_eV": 0.7, "hydrostatic_bulk_modulus_GPa": 98.4}, "ground_state": {"method": "r²SCAN", "program": "dft", "energy_above_hull_meV_per_atom": 54, "band_gap_eV": 2.35, "band_gap_with_spin_orbit_eV": 2.01, "magnetic_order": "none"}, "notes_on_the_results": {"notes": ["With 2% less and more volume (steps of 0.02 in ln V), and the shape and atoms relaxed, the pressure changes by +1.95 and −1.98 GPa, which is a bulk modulus of 98.4 GPa. Each 1% of volume changes a by 0.06% and c by 0.87%.", "The r²SCAN gap changes by +12 meV when squeezed and by −8 meV when stretched, so dE/d ln V is −0.50 eV and dE/dP is 5.1 meV per GPa.", "The least direct gap changes by −14 meV when squeezed and by +14 meV when stretched, so its dE/d ln V is 0.70 eV and its dE/dP is −7.2 meV per GPa.", "Its elastic constants didn't settle whether the structure is mechanically stable, and these results are for it with its symmetry kept.", "A slope of under 1 eV in the volume is within the method's error, so even its sign is unsure.", "The remaining notes are on the crystal's structure and ground state.", "Another structure of this formula, one built by analogy with a form of BiGaO₃, in space group Pcca, lies 8 meV per atom below the crystal.", "Without spin–orbit coupling, a wide gap in r²SCAN of an oxide of Bi is typically within about 10% of the measured edge of absorption."]}, "run_times": {"this_property": ["r²SCAN relaxation in a fixed cell, 7 runs (5 atoms, 600 k-points): from 9 s (1 step) to 16 s (4 steps) on 4 vCPUs (AMD EPYC), summing to 90 s.", "r²SCAN single point with band energies, 3 runs (5 atoms, 150 k-points, bands at 43 k-points): 5 to 6 s each on 4 vCPUs (AMD EPYC), summing to 17 s.", "Together these used 7.1 vCPU-minutes."]}}